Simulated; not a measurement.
{"formula": "C5H8N2O5", "space_group": "P-1", "property": "relaxed structure and formation energy", "method": {"name": "r²SCAN+rVV10", "program": "dft", "known_error": "On molecular and organic crystals with hydrogen in our tests, none with a Hubbard U, it put 14 formation energies 0.1 eV per atom below their measured enthalpies, and made volumes 5% too small, on average. Its competing phases and elements may have used any of our builds. Put on one zero, their energies agreed within 0.13 meV per atom in nine of ten, but about one magnetic run in fifty ended in another state."}, "notes": ["The hull is built from a list of measured and predicted phases of these elements, in the same method. Most of those were relaxed by a learned potential and then loosely by DFT, which in a few left the potential's cell as it was.", "The formation energy leaves out zero-point energy, which matters with so much hydrogen, and in our tests those of compounds rich in N–H bonds lay 0.06 to 0.19 eV per atom below their measured enthalpies.", "The cohesive energy is relative to free atoms, and not to free molecules.", "An organic compound can lie far above the hull and still keep, since its bonds change only over high barriers.", "The groups are judged by their atoms' distances, and leave out bonds to metals.", "A label such as C1 counts that element's sites, in the structure's order.", "The formation energy is relative to graphite, H₂ molecules, O₂ molecules and N₂ molecules.", "Our list of phases has no other structure of this formula, so none was compared.", "In a crystal of molecules, the gap in r²SCAN+rVV10 was typically 35 to 45% narrower than by G₀W₀ in our tests."], "structure": {"cell": {"a": 6.292, "b": 7.448, "c": 7.753, "alpha": 72.41, "beta": 80.93, "gamma": 76.26}, "sites": [["C", "2i", 0.0631, 0.3199, 0.344], ["C", "2i", 0.1736, 0.6779, 0.586], ["C", "2i", 0.3042, 0.3477, 0.7957], ["C", "2i", 0.3049, 0.7985, 0.8969], ["C", "2i", 0.3233, 0.5575, 0.7366], ["H", "2i", 0.1397, 0.7804, 0.1471], ["H", "2i", 0.2046, 0.823, 0.5373], ["H", "2i", 0.2097, 0.6118, 0.4739], ["H", "2i", 0.2146, 0.5396, 1.0128], ["H", "2i", 0.2409, 0.9918, 0.0428], ["H", "2i", 0.341, 0.1526, 0.313], ["H", "2i", 0.3622, 0.1234, 0.7092], ["H", "2i", 0.4933, 0.5626, 0.6801], ["O", "2i", 0.1337, 0.4678, 0.2724], ["O", "2i", 0.1856, 0.1466, 0.3644], ["O", "2i", 0.2474, 0.2651, 0.9519], ["O", "2i", 0.3586, 0.2675, 0.6614], ["O", "2i", 0.3971, 0.9027, 0.7584], ["N", "2i", 0.2381, 0.854, 0.0496], ["N", "2i", 0.2732, 0.6272, 0.896]], "relaxed_in": "r²SCAN+rVV10", "before_relaxation": {"source": "a measured one from the Crystallography Open Database", "space_group": "P-1", "cell": {"a": 6.443, "b": 7.476, "c": 8.058, "alpha": 72.27, "beta": 80.82, "gamma": 76.23}, "sites": [["C", "2i", 0.0667, 0.3214, 0.3374], ["C", "2i", 0.1632, 0.6782, 0.5922], ["C", "2i", 0.3036, 0.3502, 0.7914], ["C", "2i", 0.3043, 0.7979, 0.8887], ["C", "2i", 0.3155, 0.561, 0.7333], ["H", "2i", 0.161, 0.787, 0.118], ["H", "2i", 0.186, 0.806, 0.546], ["H", "2i", 0.188, 0.619, 0.495], ["H", "2i", 0.225, 0.559, 0.976], ["H", "2i", 0.246, 0.965, 0.029], ["H", "2i", 0.315, 0.159, 0.316], ["H", "2i", 0.36, 0.146, 0.701], ["H", "2i", 0.462, 0.568, 0.686], ["O", "2i", 0.1363, 0.4666, 0.2661], ["O", "2i", 0.1865, 0.1487, 0.3595], ["O", "2i", 0.249, 0.2673, 0.9401], ["O", "2i", 0.3615, 0.2707, 0.6624], ["O", "2i", 0.3954, 0.9005, 0.7571], ["N", "2i", 0.2402, 0.8508, 0.0364], ["N", "2i", 0.2684, 0.6299, 0.8871]]}}, "values": {"formation_energy_eV_per_atom": -0.688, "energy_above_hull_meV_per_atom": 107, "cohesive_energy_eV_per_atom": 4.74, "band_gap_eV": 4.77, "gap_is_direct": false, "least_direct_gap_eV": 4.79, "density_g_per_cm3": 1.75, "volume_Å3_per_atom": 8.37, "magnetic_order": "none", "covalent_groups_of_non_metals_per_formula_unit": {"C5H8N2O5": 1}, "dimensions_of_bonding": 0, "is_polar": false, "nearest_neighbours_Å": {"H–O": 1.0, "H–N": 1.01, "C–H": 1.09, "C–O": 1.22}, "neighbours": {"C1 and C3": "2 O at 1.22 to 1.31 Å (123 to 125° apart) and 1 C at 1.50 to 1.52 Å", "C2": "2 H at 1.09 Å (109° apart) and 2 C at 1.50 and 1.54 Å (C–C–C 110°)", "C4": "1 O at 1.27 Å and 2 N at 1.34 Å", "C5": "1 H at 1.10 Å, 1 N at 1.44 Å and 2 C at 1.52 and 1.54 Å", "H1": "1 N at 1.01 Å, facing 1 O at 2.24 Å (N–H···O 135°)", "H2, H3 and H8": "1 C at 1.09 to 1.10 Å", "H4 and H5": "1 N at 1.02 Å, facing 1 O at 1.94 to 1.95 Å (N–H···O 153 to 163°)", "H6 and H7": "1 O at 1.00 to 1.02 Å, facing 1 O at 1.54 to 1.65 Å (O–H···O 164 to 171°)", "O1, O3 and O5": "1 C at 1.22 to 1.27 Å", "O2 and O4": "1 H at 1.00 to 1.02 Å and 1 C at 1.31 Å", "N1": "2 H at 1.01 and 1.02 Å (120° apart) and 1 C at 1.34 Å", "N2": "1 H at 1.02 Å and 2 C at 1.34 and 1.44 Å (C–N–C 123°)"}, "lowest_mixture_of_other_formulas": [{"formula": "NH4HCO3", "space_group": "Pccn", "share_of_atoms": 0.75, "formation_energy_eV_per_atom": -0.965, "structure_is_from": "the Materials Project"}, {"formula": "C", "share_of_atoms": 0.15}, {"formula": "C3H3O3N3", "space_group": "C2/c", "share_of_atoms": 0.1, "formation_energy_eV_per_atom": -0.711, "structure_is_from": "the Materials Project"}], "energy_above_that_mixture_meV_per_atom": 107}, "measured": ["Measured at 294 K: a = 6.443 Å, b = 7.476 Å, c = 8.058 Å, α = 72.27°, β = 80.82° and γ = 76.23° (Zvargulis and Hambley, Acta Crystallographica C, 1994; COD 2010332). The relaxed volume is 6.3% smaller. In the measured cell, the relaxed fractional coordinates put every atom but H within 0.12 Å of its measured place, and every H within 0.30 Å. A measured place of H is often rough, above all where it was found with X-rays, which hardly see H and put it too near the atom that it is bonded to.", "Measured: volume 8.94 Å³/atom (294 K, diffraction)."], "notes_on_the_results": {"notes": ["DFT reaches this structure both by itself and after a learned potential has taken the relaxation's first steps. No distortion of lower symmetry was looked for, except any that an order of spins or orbitals brings, so the crystal may be unstable against one.", "Its volume ends 6% smaller than in the measured structure from which it began. The calculation leaves out thermal and zero-point expansion.", "The strongest bonds, judged by their lengths, form separate C₅H₈O₅N₂ groups, and the shortest contact between those is H–O at 1.54 Å. Between atoms other than H it is O–O at 2.55 Å.", "The relaxed crystal is itself among the listed phases, and the Materials Project or the COD lists a sample in its space group.", "No moments survive from a start with parallel spins.", "The band gap is indirect, from the zone-boundary point k = (0, 0, 0.5) to Γ. The least direct gap lies at Γ. Here k is in the reciprocal axes of the conventional cell."]}, "run_times": {"relaxation_and_ground_state": ["The learned potential PET-MAD, first guess at the structure, which DFT may not use (40 atoms): 27 s on 4 vCPUs (AMD EPYC).", "r²SCAN+rVV10 single point, 2 runs (40 atoms, 36 k-points, spin-polarised): 10 to 13 s each on 16 vCPUs (AMD EPYC).", "r²SCAN+rVV10 relaxation, 4 runs (40 atoms): from 16 s (18 k-points, 10 steps) to 28 s (36 k-points, 14 steps) on 16 vCPUs (AMD EPYC), summing to 78 s.", "r²SCAN+rVV10 single point with band energies, 2 runs (40 atoms, 36 k-points): 10 s (bands at 30 k-points) and 11 s (bands at 144 k-points) on 16 vCPUs (AMD EPYC).", "Together these used 34 vCPU-minutes."]}}